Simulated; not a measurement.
{"formula": "Gd2Ni2Al", "space_group": "Immm", "property": "Bader charges", "method": {"name": "r²SCAN, with Bader's analysis of the density", "program": "our DFT code", "known_error": "In our tests on over 100 crystals, our DFT code's and VASP's mean charges of an element differed by 0.01 e in the median, and by about 0.3 e at most, in perchlorates, where our DFT code's match a calculation with all the electrons."}, "notes": ["A Bader charge is not an oxidation state: in a salt it's usually smaller, and in an alloy it also counts how the atoms share the space.", "Our own script averages the atoms' charges, and gives any maximum of the density on a bond between two like atoms of a non-metal or metalloid to those atoms.", "Electrons between the atoms, as in an electride, count as an atom's unless the density has a maximum there.", "The remaining notes are on the crystal's structure and ground state.", "r²SCAN can choose the wrong magnetic order in a metal."], "caution": "The crystal's structure or ground state is in some doubt; see the notes after the results.", "structure": {"cell": {"a": 4.172, "b": 5.379, "c": 8.435}, "sites": [["Gd", "4i", 0, 0, 0.2986], ["Ni", "4g", 0, 0.2624, 0], ["Al", "2b", 0, 0.5, 0.5]], "relaxed_in": "r²SCAN", "starting_structure": "a calculated one from the Materials Project"}, "values": {"mean_charges_e": {"Gd": 1.28, "Ni": -1.47, "Al": 0.39}, "mean_basin_volumes_Å3": {"Gd": 18.7, "Ni": 20.6, "Al": 16.0}}, "ground_state": {"method": "r²SCAN", "program": "our DFT code", "energy_above_hull_meV_per_atom": 0, "magnetic_order": "antiferromagnetic", "kind_of_order_is_decided_in_this_method": false}, "notes_on_the_results": {"notes": ["The remaining notes are on the crystal's structure and ground state.", "The magnetic order is undecided, since the lowest states are too close to rank with confidence."]}, "run_times": {"this_property": ["Our DFT code, r²SCAN single point with Bader charges (10 atoms, 576 k-points, spin-polarised): 43 s on 16 vCPUs (AMD EPYC)."]}}